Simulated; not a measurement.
{"formula": "TiRhCu", "space_group": "I4mm", "property": "relaxed structure and formation energy", "method": {"name": "r²SCAN", "program": "dft", "known_error": "On alloys and other crystals with few anions or none in our tests, it missed measured formation enthalpies by 0.05 eV per atom and volumes by 1.5% on average. Its competing phases and elements may have used any of our builds. Put on one zero, their energies agreed within 0.13 meV per atom in nine of ten, but about one magnetic run in fifty ended in another state."}, "notes": ["A learned potential took the relaxation's first steps, and DFT finished it. No distortion of lower symmetry was looked for, except any that an order of spins or orbitals brings, so the crystal may be unstable against one.", "The hull is built from a list of measured and predicted phases of these elements, in the same method. Most of those were relaxed by a learned potential and then loosely by DFT, which in a few left the potential's cell as it was.", "In our tests the cohesive energies of 22 transition metals missed by 0.4 eV per atom on average, and a compound carries its elements' errors in proportion.", "The states at the Fermi level are averaged over about 0.1 eV.", "The formation energy is relative to ω-Ti (lower in r²SCAN than its usual form), fcc Rh and fcc Cu.", "Our list of phases has no other structure of this formula, so none was compared."], "structure": {"cell": {"a": 3.159, "c": 8.268}, "sites": [["Ti", "2a", 0, 0, 0], ["Rh", "2a", 0, 0, 0.3415], ["Cu", "2a", 0, 0, 0.6678]], "relaxed_in": "r²SCAN", "before_relaxation": {"source": "a calculated one from the Alexandria database", "space_group": "I4mm", "cell": {"a": 3.193, "c": 8.337}, "sites": [["Ti", "2a", 0, 0, 0], ["Rh", "2a", 0, 0, 0.3435], ["Cu", "2a", 0, 0, 0.6685]]}}, "values": {"formation_energy_eV_per_atom": -0.517, "energy_above_hull_meV_per_atom": 31, "cohesive_energy_eV_per_atom": 5.19, "band_gap_eV": 0.0, "states_at_fermi_level_per_eV_per_atom": 0.35, "unenhanced_sommerfeld_coefficient_mJ_per_K2_per_mol_of_atoms": 0.83, "density_g_per_cm3": 8.63, "volume_Å3_per_atom": 13.75, "magnetic_order": "none", "dimensions_of_bonding": 3, "is_polar": true, "nearest_neighbours_Å": {"Ti–Rh": 2.59, "Ti–Cu": 2.63}, "neighbours": {"Ti": "5 Rh (4 at 2.59 and 1 at 2.82 Å), 5 Cu (4 at 2.63 and 1 at 2.75 Å) and 4 Ti at 3.16 Å", "Rh": "5 Ti (4 at 2.59 and 1 at 2.82 Å) and 5 Cu (4 at 2.66 and 1 at 2.70 Å)", "Cu": "5 Ti (4 at 2.63 and 1 at 2.75 Å) and 5 Rh (4 at 2.66 and 1 at 2.70 Å)"}, "shortest_distances_of_other_pairs_Å": {"Rh–Rh": 3.16, "Cu–Cu": 3.16}, "lowest_mixture_of_other_formulas": [{"formula": "TiRhCu2", "space_group": "I4/mmm", "share_of_atoms": 0.667, "formation_energy_eV_per_atom": -0.415, "structure_is_from": "Alexandria"}, {"formula": "TiRh", "space_group": "Cmcm", "share_of_atoms": 0.333, "formation_energy_eV_per_atom": -0.814, "structure_is_by_analogy": true}], "energy_above_that_mixture_meV_per_atom": 31}, "notes_on_the_results": {"notes": ["No lower state came from starting with parallel or opposed spins."]}, "run_times": {"relaxation_and_ground_state": ["The learned potential PET-MAD, first guess at the structure, which DFT may not use (3 atoms): 11 s on 4 vCPUs (Intel Xeon).", "r²SCAN single point, 9 runs: from 4 s (3 atoms, 1,024 k-points, light settings) to 17 s (6 atoms, 512 k-points, spin-polarised, light settings) on 4 vCPUs, summing to 90 s.", "r²SCAN relaxation (3 atoms, 864 k-points, 5 steps): 5 s on 4 vCPUs (AMD EPYC).", "r²SCAN relaxation (3 atoms, 5,400 k-points, 6 steps): 20 s on 16 vCPUs (Intel Xeon).", "r²SCAN single point with band energies (3 atoms, 1,125 k-points, bands at 460 k-points): 9 s on 4 vCPUs (AMD EPYC).", "Together these used 13 vCPU-minutes."]}}